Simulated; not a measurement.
{"formula": "C10H26Co3N4O20P4", "space_group": "P-1", "property": "orbital make-up of the electronic states", "method": {"name": "r²SCAN+U+rVV10 (U = 2.3 eV on Co), with Löwdin's projections of the states", "program": "our DFT code", "known_error": "In our tests on eleven compounds of Cr to Ni, VASP's U, which acts on other orbitals than our DFT code's, gave the d states 1 to 9 points more of the valence edge, in one made the lowest empty state another band's, and moved the d states' centre up by up to 0.4 eV and the anion's p down by up to 0.6 in the five where those were compared, while another choice of orbitals often changes a share by 10 to 60% of itself."}, "notes": ["Our DFT code projects the states on free atoms' orbitals, made orthogonal by Löwdin's method, and our own script averages over energy, so counts and shares are approximate.", "A shell's centre is the mean energy of the middle 80% of its filled states, over all its element's atoms, and its marks are the means around their 10% and 90% points. Its count includes its share of the bonds, so a formally empty shell has one too.", "Energies are from the valence-band top, and states are counted down to −12 eV. A shell may have gaps between its marks, so its centre is a mean and needn't be a level. Weight in a distant band can pull a mark far out, and the centre too.", "The U lowers the filled states of the shell that it acts on and raises the empty ones, so these figures depend on its size.", "The shares of the highest filled and the lowest empty state are means over any states that are degenerate with them. Those within 0.3 eV can differ, since a flatter band nearby can outweigh that state.", "The rest of the states lies in shells that aren't named, such as most elements' outer s, or in no orbital, as between the atoms. Most metals' empty p shells aren't projected on, so their neighbours' counts and shares take in part of that weight.", "The remaining notes are on the crystal's structure and ground state.", "In our tests on oxides, the gap in r²SCAN with a U missed measured ones by 0.5 eV on average, and was about as often too wide as too narrow.", "r²SCAN+U+rVV10 can choose the wrong magnetic order, or give one to a crystal that really has none."], "caution": "Some of these results are doubtful; see the notes after them.", "structure": {"cell": {"a": 5.069, "b": 9.476, "c": 12.36, "alpha": 87.48, "beta": 87.8, "gamma": 77.99}, "sites": [["N", "2i", 0.1774, 0.5159, 0.7348], ["N", "2i", 0.3504, 0.3048, 0.666], ["H", "2i", 0.0307, 0.571, 0.3851], ["H", "2i", 0.0411, 0.3297, 0.1641], ["H", "2i", 0.1619, 0.5196, 0.0462], ["H", "2i", 0.1223, 0.2384, 0.914], ["H", "2i", 0.1861, 0.3421, 0.2912], ["H", "2i", 0.2334, 0.6725, 0.0141], ["H", "2i", 0.1964, 0.1156, 0.8295], ["H", "2i", 0.2862, 0.7395, 0.2441], ["H", "2i", 0.5079, 0.8523, 0.015], ["H", "2i", 0.4636, 0.8549, 0.7291], ["H", "2i", 0.534, 0.638, 0.4892], ["H", "2i", 0.3912, 0.821, 0.9012], ["H", "2i", 0.4926, 0.5285, 0.8411], ["Co", "1a", 0, 0, 0], ["Co", "2i", 0.3438, 0.1023, 0.595], ["C", "2i", -0.0016, 0.3431, 0.2508], ["C", "2i", 0.124, 0.7843, 0.7064], ["C", "2i", 0.1429, 0.4167, 0.665], ["C", "2i", 0.42, 0.465, 0.7835], ["C", "2i", 0.5257, 0.3346, 0.7403], ["P", "2i", 0.105, 0.0445, 0.2535], ["P", "2i", 0.1871, 0.7811, 0.5591], ["O", "2i", 0.0534, 0.0727, 0.7153], ["O", "2i", 0.072, 0.2264, 0.4928], ["O", "2i", 0.0881, 0.6186, 0.0258], ["O", "2i", 0.15, 0.0635, 0.1318], ["O", "2i", 0.2164, 0.1376, 0.9062], ["O", "2i", 0.3535, 0.8279, 0.9796], ["O", "2i", 0.3267, 0.9026, 0.5222], ["O", "2i", 0.3706, 0.7781, 0.7611], ["O", "2i", 0.3705, 0.0277, 0.3107], ["O", "2i", 0.3985, 0.6323, 0.5464]], "relaxed_in": "r²SCAN+U+rVV10 (U = 2.3 eV on Co)", "starting_structure": "a measured one from the Crystallography Open Database"}, "values": {"filled_shells": {"N 2p": {"electrons_per_atom": 3.5, "centre_eV": -5.26, "lower_mark_eV": -10.5, "upper_mark_eV": -1.6}, "H 1s": {"electrons_per_atom": 0.5, "centre_eV": -7.28, "lower_mark_eV": -9.9, "upper_mark_eV": -4.3}, "Co 3d": {"electrons_per_atom": 7.2, "centre_eV": -2.2, "lower_mark_eV": -5.2, "upper_mark_eV": -0.2}, "C 2p": {"electrons_per_atom": 2.8, "centre_eV": -5.48, "lower_mark_eV": -9.8, "upper_mark_eV": -0.8}, "P 3p": {"electrons_per_atom": 1.3, "centre_eV": -5.93, "lower_mark_eV": -9.8, "upper_mark_eV": -2.6}, "O 2p": {"electrons_per_atom": 5.0, "centre_eV": -4.12, "lower_mark_eV": -8.3, "upper_mark_eV": -1.4}}, "shares_within_0.3_eV_of_the_valence_band_top_percent": {"Co 3d": 68, "O 2p": 23, "C 2p": 5, "N 2p": 1, "the rest": 2}, "shares_within_0.3_eV_of_the_conduction_band_bottom_percent": {"Co 3d": 92, "O 2p": 3, "C 2p": 2, "N 2p": 1, "P 3p": 1, "the rest": 2}, "shares_of_the_highest_filled_state_percent": {"Co 3d": 74, "O 2p": 25, "the rest": 1}, "shares_of_the_lowest_empty_state_percent": {"Co 3d": 95, "O 2p": 3, "the rest": 1}, "other_spins_edge_below_the_valence_band_top_eV": 0.0, "other_spins_edge_above_the_conduction_band_bottom_eV": 0.04, "top_and_bottom_have_opposite_spins": false}, "ground_state": {"method": "r²SCAN+U+rVV10", "program": "our DFT code", "energy_above_hull_meV_per_atom": 175, "magnetic_order": "ferrimagnetic", "kind_of_order_is_decided_in_this_method": false}, "notes_on_the_results": {"notes": ["What a shell has below the lowest energy that is counted, as in the 2s bands of N, O and F, is left out, so its count can be short. That limit may run through a band here, so the marks and centres of N 2p may depend on it.", "The remaining notes are on the crystal's structure and ground state.", "The crystal's relaxation moved far from the starting structure.", "The magnetic order is undecided, since the lowest states are too close to rank with confidence.", "The electrons with a U may settle in several states, and this is the lowest that a search found in this cell."]}, "run_times": {"this_property": ["Our DFT code, r²SCAN+U+rVV10 single point with density of states (67 atoms, 45 k-points, 330-point k-mesh for the density of states, spin-polarised): 7.5 min on 16 vCPUs (AMD EPYC)."]}}